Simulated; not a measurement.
{"reaction": "VPh4 → VPh3 + Ph", "what": "Loss of Ph from tetraphenylvanadium as a radical, in the gas", "ligands": {"Ph": "phenyl"}, "about": "Each species is calculated as one uncharged molecule in vacuum, in its lowest form found, whatever its form in a real solid, liquid or vapour. Molecules are chosen to fill series, and some have never been made.", "series": ["Loss of Ph from MPh4 as a radical, in the gas", "Loss of X from VX4 as a radical, in the gas"], "method": {"program": "The DFT code, in Gaussian basis sets, with all electrons and scalar relativity (X2C).", "structures": "Shapes, conformers and spins were searched with the learned potential OrbMol-v2. The lowest few of each spin were then relaxed in PBE0-D3(BJ), which also gave the harmonic vibrations. That used x2c-TZVPPall on C and H, and the energies' basis on other atoms.", "energies": "Single points on those structures, each with a search for lower electronic states, in x2c-TZVPPall (quadruple zeta from K on) with added diffuse functions, and with no counterpoise correction. Open shells are unrestricted, and so is a singlet where that lowers it. Each species has the spin that is lowest in ωB97M-V, which is the main method. ωB97M(2) is a double hybrid. Its second-order term can fail badly for a partly filled d shell, above all in the first row.", "thermal_terms": "An ideal gas at 1 bar, of rigid rotors with PBE0-D3(BJ)'s unscaled harmonic vibrations. The entropy of modes under about 100 cm⁻¹ is damped by Grimme's formula. Only one conformer counts, so entropies and free energies of floppy molecules are rough. All the methods share these terms, and the spin–orbit shift.", "charges_and_bond_orders": "Intrinsic charges and spin populations come from the DFT code's own form of intrinsic atomic orbitals, and bond orders are Wiberg–Mayer indices in similar orbitals.", "spin_orbit_coupling": "Only degenerate radicals' first-order lowering is counted, from their PBE0 orbitals, or for a free atom from the DFT code's built-in PBE atom."}, "check_against_measurements": "This reaction counts as unchecked, as the check had too few cases like it. On 30 measured transition metals' bond enthalpies (nearly all to F, Cl or methyl, and none of them to Zr or Hf), ωB97M-V is off by a mean of 18 kJ/mol (4.8%), and passes the marks that were set beforehand.", "check_of_the_search": "Of 139 random reactions that were searched again, with 2.5 times the effort and other random starts, 0 of 263 species and 2 of 32 saddles came out over 4 kJ/mol lower. The largest fall in a barrier was 41 kJ/mol (13%). The reaction enthalpies moved by a mean of 0.1 kJ/mol (0.04%). That leaves out 1 whose repeat hadn't ended.", "products_less_reactants": {"enthalpy_at_298_K_kJ_per_mol": {"ωB97M-V": 249.5, "PBE0-D3(BJ)": 254.8, "r²SCAN-D4": 264.9, "ωB97M(2)": 288.6}, "agreement": "The 4 values agree on its sign. They span 39 kJ/mol, or 16% of ωB97M-V's.", "its_parts_kJ_per_mol": {"ωB97M-V electronic energy": 258.7, "spin–orbit shift": 0.0, "PBE0-D3(BJ) zero-point energy": -9.1, "heating to 298 K": -0.2}, "PBE0-D3(BJ)_entropy_at_298_K_J_per_mol_K": 192, "ωB97M-V_Gibbs_energy_at_1_bar_kJ_per_mol": {"298 K": 192, "500 K": 152, "700 K": 112}, "D3(BJ)_dispersion's_part_of_PBE0's_value_kJ_per_mol": 29.7}, "the_broken_bond_in_PBE0-D3(BJ)": {"ligand": "Ph", "distances_Å": {"V–C": 2.004}, "bond_order": 0.85, "relaxed_force_constant_N_per_m": 219, "ligand's_intrinsic_charge_e": -0.31, "ligand's_Bader_charge_e": -0.43, "electronic_energy_to_part_the_unrelaxed_fragments_kJ_per_mol": 294, "their_relaxation_afterwards_kJ_per_mol": {"the rest": -16, "the ligand": -13}}, "ceilings_on_the_rate": {"method": "A rough ceiling, as no path was searched: the equilibrium constant, times the rate at which the two products would rejoin if every collision of hard spheres 5 Å across did so, and at most kT/h. A barrier to rejoining, a change of spin or the need to line up makes the real rate lower, perhaps by powers of ten. It's the forward rate alone, in the high-pressure limit, so a small molecule at a reactor's pressure can be far slower, and a surface far faster. The rates aren't checked against measurements, and an error of 10 kJ/mol changes one 8-fold at 300 °C. The methods share their entropies, whose error can be tenfold too, and isn't in the spread.", "200 °C": {"log10_of_the_rate_per_s": {"ωB97M-V": -7.7, "PBE0-D3(BJ)": -8.3, "r²SCAN-D4": -9.4, "ωB97M(2)": -12.0}, "spread_across_methods_in_powers_of_ten": 4.3, "in_ωB97M-V": {"set_by": "the products' parting", "ΔH_kJ_per_mol": 247, "log10_of_the_prefactor_of_exp(−ΔH/RT)_per_s": 19.6}}, "300 °C": {"log10_of_the_rate_per_s": {"ωB97M-V": -2.9, "PBE0-D3(BJ)": -3.4, "r²SCAN-D4": -4.3, "ωB97M(2)": -6.4}, "spread_across_methods_in_powers_of_ten": 3.6, "in_ωB97M-V": {"set_by": "the products' parting", "ΔH_kJ_per_mol": 246, "log10_of_the_prefactor_of_exp(−ΔH/RT)_per_s": 19.6}}, "400 °C": {"log10_of_the_rate_per_s": {"ωB97M-V": 0.5, "PBE0-D3(BJ)": 0.1, "r²SCAN-D4": -0.7, "ωB97M(2)": -2.6}, "spread_across_methods_in_powers_of_ten": 3.0, "in_ωB97M-V": {"set_by": "the products' parting", "ΔH_kJ_per_mol": 245, "log10_of_the_prefactor_of_exp(−ΔH/RT)_per_s": 19.5}}}, "species": [{"species": "VPh4", "name": "tetraphenylvanadium", "formula": "C24H20V", "spin": "doublet", "⟨S²⟩_in_ωB97M-V": 0.765, "starts_relaxed": {"by the learned potential": 32, "by DFT, until clearly higher": 2}, "in_PBE0-D3(BJ)": {"bonds_to_the_centre": [{"ligand": "Ph", "count": 4, "distances_Å": {"V–C": 2.004}, "bond_order": 0.85, "relaxed_force_constant_N_per_m": 219, "ligand's_intrinsic_charge_e": -0.31}], "angles_degrees": {"C–V–C": [103, 113]}, "centre's_charge_e": {"intrinsic": 1.23, "Bader": 1.74}, "centre's_intrinsic_spin_population": 1.19, "dipole_moment_D": 0.0, "highest_filled_level_eV": -6.46, "orbital_gap_eV": 3.72, "zero_point_energy_kJ_per_mol": 946.8, "entropy_at_298_K_J_per_mol_K": 671, "strongest_harmonic_infrared_bands_[cm⁻¹,km/mol]": [[326, 170], [712, 188], [1102, 275], [3194, 91], [3207, 122]], "atoms_Å": "V 0.000 0.000 0.000; C 2.947 0.196 -0.225; C 4.163 0.529 -0.802; C 4.191 1.143 -2.047; C 3.006 1.420 -2.713; C 1.791 1.084 -2.132; C 1.740 0.474 -0.875; H 2.942 -0.287 0.748; H 5.090 0.309 -0.285; H 5.141 1.404 -2.500; H 3.029 1.898 -3.685; H 0.873 1.307 -2.665; C -0.911 -0.247 2.808; C -0.930 0.009 4.171; C -0.051 0.938 4.710; C 0.842 1.610 3.887; C 0.856 1.351 2.524; C -0.015 0.413 1.961; H -1.609 -0.974 2.401; H -1.630 -0.512 4.813; H -0.063 1.140 5.774; H 1.527 2.337 4.309; H 1.560 1.885 1.893; C -0.657 -2.390 -1.622; C -0.810 -3.740 -1.902; C -0.492 -4.685 -0.936; C -0.018 -4.280 0.304; C 0.136 -2.928 0.578; C -0.188 -1.959 -0.377; H -0.908 -1.663 -2.389; H -1.176 -4.057 -2.871; H -0.611 -5.740 -1.152; H 0.233 -5.019 1.056; H 0.507 -2.627 1.552; C -2.783 0.493 -0.969; C -3.830 1.250 -1.476; C -3.649 2.603 -1.724; C -2.423 3.200 -1.464; C -1.379 2.439 -0.960; C -1.537 1.073 -0.709; H -2.940 -0.564 -0.781; H -4.789 0.785 -1.677; H -4.467 3.195 -2.118; H -2.284 4.258 -1.654; H -0.427 2.922 -0.758"}}, {"species": "VPh3", "name": "triphenylvanadium", "formula": "C18H15V", "spin": "triplet", "⟨S²⟩_in_ωB97M-V": 2.036, "spins_tried": ["singlet", "triplet"], "electronic_energies_of_other_low_spins_over_this_one_kJ_per_mol": {"broken-symmetry singlet (a mixture of spins, with ⟨S²⟩ = 1.00 in ωB97M-V)": {"ωB97M-V": 45.9, "PBE0-D3(BJ)": 44.2, "r²SCAN-D4": 39.0, "ωB97M(2)": 33.6}}, "starts_relaxed": {"by the learned potential": 38, "by DFT, until clearly higher": 3}, "in_PBE0-D3(BJ)": {"bonds_to_the_centre": [{"ligand": "Ph", "count": 3, "distances_Å": {"V–C": 2.032}, "bond_order": 0.8, "relaxed_force_constant_N_per_m": 197, "ligand's_intrinsic_charge_e": -0.42}], "angles_degrees": {"C–V–C": [120]}, "centre's_charge_e": {"intrinsic": 1.26, "Bader": 1.6}, "centre's_intrinsic_spin_population": 2.13, "dipole_moment_D": 0.01, "highest_filled_level_eV": -6.31, "orbital_gap_eV": 3.86, "zero_point_energy_kJ_per_mol": 707.1, "entropy_at_298_K_J_per_mol_K": 575, "strongest_harmonic_infrared_bands_[cm⁻¹,km/mol]": [[341, 133], [717, 147], [1098, 82], [3192, 73], [3207, 86]], "atoms_Å": "V 0.000 0.000 0.000; C 1.540 0.181 2.574; C 2.099 -0.275 3.760; C 1.932 -1.599 4.140; C 1.210 -2.464 3.330; C 0.661 -2.004 2.141; C 0.812 -0.673 1.738; H 1.681 1.223 2.300; H 2.661 0.404 4.391; H 2.365 -1.956 5.067; H 1.079 -3.499 3.624; H 0.102 -2.702 1.523; C -1.902 -0.883 -2.152; C -3.020 -1.507 -2.687; C -3.898 -2.189 -1.856; C -3.656 -2.241 -0.491; C -2.540 -1.609 0.039; C -1.638 -0.918 -0.778; H -1.228 -0.357 -2.824; H -3.206 -1.465 -3.755; H -4.769 -2.679 -2.273; H -4.340 -2.772 0.161; H -2.374 -1.661 1.112; C 2.177 1.910 -0.808; C 2.738 3.001 -1.458; C 1.953 3.797 -2.279; C 0.608 3.501 -2.447; C 0.050 2.413 -1.789; C 0.822 1.593 -0.957; H 2.813 1.300 -0.173; H 3.790 3.228 -1.327; H 2.389 4.647 -2.790; H -0.008 4.122 -3.087; H -1.006 2.204 -1.933"}}, {"species": "Ph", "name": "phenyl radical", "formula": "C6H5", "smiles": "[c]1ccccc1", "spin": "doublet", "⟨S²⟩_in_ωB97M-V": 0.759}], "run_times": ["search over shapes, conformers and spins, with the learned potential OrbMol-v2, 3 runs (11 to 45 atoms): 17 to 539 s each on 4 vCPUs (AMD EPYC).", "PBE0-D3(BJ) relaxations and vibrations, in the DFT code (45 atoms): 2,577 s on 32 vCPUs (AMD EPYC).", "single points in four functionals, with PBE0's charges and bond orders, in the DFT code (45 atoms): 996 s on 32 vCPUs (AMD EPYC).", "PBE0-D3(BJ) relaxations and vibrations, in the DFT code (34 atoms): 3,687 s on 16 vCPUs (AMD EPYC).", "single points in four functionals, with PBE0's charges and bond orders, in the DFT code, 2 runs (34 atoms): 923 to 1,103 s each on 16 vCPUs (AMD EPYC).", "PBE0-D3(BJ) relaxations and vibrations, in the DFT code (11 atoms): 28 s on 4 vCPUs (AMD EPYC).", "single points in four functionals, with PBE0's charges and bond orders, in the DFT code (11 atoms): 41 s on 4 vCPUs (AMD EPYC).", "PBE0-D3(BJ) single points of the two unrelaxed fragments, in the DFT code (34 atoms): 66 s on 16 vCPUs (AMD EPYC)."]}